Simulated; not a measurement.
{"formula": "WS2", "space_group": "P6_3/mmc", "property": "a dopant's or impurity's charge states, levels and formation energy", "of": {"defect": "Se on S's site"}, "series": ["Guests on S's site in WS2 (P6_3/mmc)", "Se on S's site in different crystals"], "results": {"r²SCAN+rVV10": {"method": {"name": "r²SCAN+rVV10 supercell at one k-point, searched from several starting structures in PBEsol, corrected for its size, and set against HSE06's band edges, with the energies of the states that are stable or nearly so from a larger supercell of 114 atoms at four k-points", "program": "VASP 6.6.1 for the supercells and the alignment of the band edges, and our DFT code for the host's permittivities, gap in HSE06 and competing phases, with our own scripts for the search, the relaxations and the size correction", "known_error": "As it's run here, against 16 measured levels of s and p elements on a site (12 in Si or Ge), this method was 0.09 eV off on average, or 7% of the gap (34% at worst), where guessing mid-gap is 31% off. That passed our mark. It gave no value for 2 more. The tests of the method as it's run here weren't blind: the calculation, and our rules for which values count, were refined after results on those cases had been seen, though nothing was fitted to them. Formation energies were checked only for 8 interstitial 3d metals in Si, and were 0.43 eV (16%) from measured ones on average, and mostly too low.", "formation_energies": "They are VASP's, all raised by 0.02 eV, which is our DFT code's difference from it on single points at a charge of 0, each with its own elements. That is because VASP's PAW files here are lighter."}, "values": {"host_band_gap_in_HSE06_eV": 1.58, "stable_charges": [0], "transition_levels": [], "formation_energy_with_fermi_level_at_valence_band_top_eV": {"0": 0.02}, "formation_energy_with_fermi_level_in_mid_gap_eV": 0.02, "growth_for_these_energies": {"favours_the_defect": "most", "chemical_potentials_from_elements_at_0_K_eV": {"Se": -0.92, "S": -1.37}, "in_equilibrium_with": ["solid WSe₂ from the Materials Project"]}}, "bader_charges": {"method": "Bader's partition of r²SCAN+rVV10's density in our DFT code, on VASP's structures and spins, in units of e. They are usually much smaller than formal charges.", "by_the_cell's_charge": {"0": {"guest": -0.51, "atom_that_it_replaces": -0.73, "nearest_neighbours": [{"element": "W", "count": 3, "mean_charge": 1.41, "in_the_perfect_crystal": 1.46}]}}}, "second_code": {"method": "Our DFT code repeated the stable states in r²SCAN+rVV10 as single points on VASP's structures and spins, with its own PAW files and its own energies of the elements. It then searched each for a lower electronic state, with the spin free and the atoms held. The structures, the band edges, any change in a larger supercell and any hydrogen-like estimate are taken from the first calculation, so those aren't checked.", "formation_energy_from_the_elements_in_mid_gap": {"VASP_eV": 0.45, "dft_eV": 0.47, "difference_as_percent": 4.2}, "search_by_charge": {"0": "It found no state more than 0.05 eV lower."}}}, "HSE06": {"method": {"name": "HSE06 supercell at one k-point, with the atoms relaxed from where r²SCAN+rVV10 left them after a search in PBEsol, and corrected for its size, with r²SCAN+rVV10's changes of energy in a larger supercell of 114 atoms at four k-points", "program": "Our DFT code, after the semilocal runs in VASP 6.6.1, with our own scripts for the search, the relaxations and the size correction", "known_error": "As it's run here, against 18 measured levels of s and p elements on a site (13 in Si or Ge), this method was 0.08 eV off on average, or 9% of the gap (36% at worst), and mostly too high, where guessing mid-gap is 32% off. That passed our mark. The tests of the method as it's run here weren't blind: the calculation, and our rules for which values count, were refined after results on those cases had been seen, though nothing was fitted to them."}, "values": {"host_band_gap_eV": 1.59, "stable_charges": [0], "transition_levels": []}}, "DD-RSH-CAM": {"method": {"name": "DD-RSH-CAM supercell at one k-point, with the atoms relaxed from where r²SCAN+rVV10 left them after a search in PBEsol, and corrected for its size, with r²SCAN+rVV10's changes of energy in a larger supercell of 114 atoms at four k-points", "program": "Our DFT code, after the semilocal runs in VASP 6.6.1, with our own scripts for the search, the relaxations and the size correction", "known_error": "As it's run here, against 16 measured levels of s and p elements on a site (13 in Si or Ge), this method was 0.10 eV off on average, or 10% of the gap (42% at worst), and mostly too high, where guessing mid-gap is 31% off. That passed our mark. It gave no value for 2 more. The tests of the method as it's run here weren't blind: the calculation, and our rules for which values count, were refined after results on those cases had been seen, though nothing was fitted to them."}, "values": {"host_band_gap_eV": 1.62, "stable_charges": [0], "transition_levels": []}}}, "agreement": "The functionals r²SCAN+rVV10, HSE06 and DD-RSH-CAM agree that this defect stays neutral, with no donor or acceptor level. These results aren't independent: the hybrids start from r²SCAN+rVV10's structures and spins, or from each other's, and try no other charge, and r²SCAN+rVV10 takes HSE06's band edges.", "formation_energy_from_the_elements_in_mid_gap": {"about": "The guest comes from its element at 0 K, and any atom that it replaces returns to its own, so no compound limits their chemical potentials. The Fermi level is in the middle of HSE06's gap, and each method has its own lowest charge there. The elements have r²SCAN's structures and magnetic orders in each method, but for weak moments and moves worth under 0.05 eV, and any change that r²SCAN found in a larger supercell is added in each. Unless it's noted otherwise, the r²SCAN and rev-vdW-DF2 values are VASP's, shifted by our DFT code's difference from it on single points in r²SCAN. The HSE06 value comes from the same code and supercells as its levels, with no dispersion forces. The rev-vdW-DF2 value comes from single points in VASP on r²SCAN's structures and spins, at each charge within 0.5 eV of the lowest in r²SCAN. HSE06's and rev-vdW-DF2's formation energies haven't been checked against measurements.", "r²SCAN+rVV10": {"program": "VASP, shifted towards our DFT code", "charge": 0, "energy_eV": 0.47}, "HSE06": {"program": "our DFT code", "charge": 0, "energy_eV": 0.42, "by_charge_with_fermi_level_at_valence_band_top_eV": {"0": 0.42}}, "rev-vdW-DF2": {"program": "VASP, shifted towards our DFT code", "charge": 0, "energy_eV": 0.5}, "agreement": {"on_the_sign": "they agree", "spread_eV": 0.08, "spread_as_percent_of_the_mean_size": 17}}, "explaining_quantities": {"about": "These are for the first supercell, and the charges that came out stable, except those whose energy is only an estimate. Each functional relaxes from the last one's structure, and stops once it's predicted to gain under 8 meV more (16 in r²SCAN, after its first step), so distances may be a few hundredths of an Å off its own minimum, or still the last one's. One k-point can split bonds that should be equal, by as much as 6% for a soft centre in a narrow gap, and so a splitting of that size doesn't show a real distortion. A guest's move off its site may be false too. Orbitals are Kohn–Sham ones at the supercell's one k-point, which misses the band edges, and count from that functional's own valence-band top with no correction for the cell's charge, so they aren't transition levels. The nearest atoms needn't all be bonded.", "host_band_edges_on_r²SCAN+rVV10's_structure_with_the_mean_potentials_aligned": {"r²SCAN+rVV10": {"valence_band_top_eV": 0.0, "conduction_band_bottom_eV": 1.15}, "HSE06": {"valence_band_top_eV": -0.25, "conduction_band_bottom_eV": 1.33}}, "host_static_permittivity_in_r²SCAN_principal_values": [5.4, 13.3, 13.3], "r²SCAN+rVV10": {"moments_and_shares": "within VASP's atomic spheres", "nearest_atoms_of_the_replaced_atom_Å": {"W": [2.4, 2.41, 2.41]}, "by_charge": {"0": {"no_atom_moved_in_this_functional": true, "nearest_atoms_Å": {"W": [2.52, 2.53, 2.53]}, "guest_off_its_site_Å": 0.16, "largest_move_of_a_host_atom_Å": 0.03, "the_cell's_moment_μB": 0, "highest_filled_orbital": {"eV": -0.34, "percent_on_the_guest": 1}, "lowest_empty_orbital": {"eV": 1.53, "percent_on_the_guest": 1}}}}, "HSE06": {"moments_and_shares": "Hirshfeld's and Voronoi's, in our DFT code", "nearest_atoms_of_the_replaced_atom_Å": {"W": [2.39, 2.4, 2.4]}, "by_charge": {"0": {"no_atom_moved_in_this_functional": true, "nearest_atoms_Å": {"W": [2.51, 2.52, 2.52]}, "guest_off_its_site_Å": 0.16, "largest_move_of_a_host_atom_Å": 0.03, "the_cell's_moment_μB": 0, "highest_filled_orbital": {"eV": -0.39, "percent_on_the_guest": 1}, "lowest_empty_orbital": {"eV": 1.98, "percent_on_the_guest": 2}}}}, "DD-RSH-CAM": {"moments_and_shares": "Hirshfeld's and Voronoi's, in our DFT code", "nearest_atoms_of_the_replaced_atom_Å": {"W": [2.39, 2.4, 2.4]}, "by_charge": {"0": {"nearest_atoms_Å": {"W": [2.51, 2.52, 2.52]}, "guest_off_its_site_Å": 0.16, "largest_move_of_a_host_atom_Å": 0.02, "the_cell's_moment_μB": 0, "highest_filled_orbital": {"eV": -0.38, "percent_on_the_guest": 1}, "lowest_empty_orbital": {"eV": 2.01, "percent_on_the_guest": 2}}}}}, "structure": {"host": {"relaxed_in": "r²SCAN+rVV10", "relaxed_by": "our DFT code", "cell": {"a": 3.17, "c": 12.494}, "sites": [["W", "2c", "1/3", "2/3", 0.25], ["S", "4f", "1/3", "2/3", 0.6249]], "starting_structure": "a measured one from the Crystallography Open Database"}, "defect_in_r²SCAN+rVV10": {"supercell_vectors_Å": [[9.511, 0.0, 0.0], [4.756, 8.237, 0.0], [0.0, 0.0, 12.494]], "the_16_nearest_atoms_from_the_guest_by_charge_Å": {"0": [["W", -1.59, -0.92, 1.72], ["W", 1.61, -0.92, 1.72], ["W", 0.0, 1.85, 1.72], ["S", 3.18, 0.0, 0.17], ["S", 1.59, 2.76, 0.17], ["S", -3.18, 0.0, 0.17], ["S", -1.59, -2.76, 0.17], ["S", -1.59, 2.76, 0.17], ["S", 1.59, -2.76, 0.17], ["S", 0.0, 0.0, 3.25], ["S", -1.58, -0.92, -2.97], ["S", 0.0, 1.83, -2.97], ["S", 1.59, -0.92, -2.97], ["W", 0.0, -3.66, 1.73], ["W", -3.17, 1.83, 1.73], ["W", 3.17, 1.83, 1.73]]}}}, "notes": {"on all the methods": ["Charges from +2 to −2 were calculated, in a supercell of 54 atoms whose images lie 9.5 Å apart. There, at one mean-value k-point, away from Γ, VASP relaxed 19 defect structures with PBEsol, and then, with r²SCAN+rVV10, the best at each charge that the defect held. A relaxation stops, often at its first step in the second functional, once it is predicted to gain under 4 meV more in the first or 8 meV in the second (16 after its first step), and that gain is counted. One that runs out of steps may have up to 50 meV left. The size correction (after Kumagai and Oba) uses a static permittivity of 5.4 to 13.3 by axis. That correction takes the crystal as uniform, and served for the search's comparisons of sites, structures and spins in PBEsol and r²SCAN+rVV10, and for relaxation energies. For the formation energies and levels it was then replaced, in each functional and supercell, by a like correction for a Gaussian charge in a stack of dielectric slabs, one for each layer, with 0.8 Å of vacuum between them and the same overall permittivities. That includes a dipole across the nearest gap between layers, whose size was matched to the far atoms' potentials. None of the tests against measurements used the slabs. Of the structures in PBEsol, 4 began from random distortions, at a charge of 0. Where PBEsol left other forms near the best there, the lowest few were relaxed in r²SCAN+rVV10 too. That stage found no clearly lower state that is counted.", "Each layer's mean position in its plane was held, since in a supercell one defect can make whole layers slide, as it couldn't in a large crystal.", "An electron that might trap itself beside it wasn't sought.", "Only the nearest neighbours are listed, so longer bonds may be left out.", "Every value leaves out spin–orbit coupling, which in r²SCAN+rVV10 narrows the host's gap by 0.05 eV (4%).", "The host was relaxed with its symmetry kept. On a coarser k-mesh that both codes took, VASP's gap with the supercell's PAW files differs from our DFT code's in HSE06 by +0.033 eV (+2.1%), and in DD-RSH-CAM by +0.042 eV (+2.6%). The conduction-band bottom is set by our DFT code's gap, so depths below it from VASP's cells would change by as much against VASP's own.", "DD-RSH-CAM's share of exact exchange comes from the electronic permittivity in r²SCAN, and wasn't made self-consistent. Fitted to the screening in the random-phase approximation on r²SCAN's bands, its inverse range is 1.40 Å⁻¹.", "The search can still miss a lower structure. In 91 settled defects of a random sample, twelve further random starting structures at each charge that they held lowered the least energy at some Fermi level by over 0.1 eV in 11, in r²SCAN's first supercell. The median of those falls was 0.4 eV (17% of the gap), and the largest 1.9 eV. Counting unstable charges too, 27 of 424 states fell by over 0.1 eV. This record's values include no such further random structures.", "To scale any error here, 0.1 eV is 6.3% of this crystal's gap in HSE06. The tests and other runs of ours that the methods' notes cite mostly used earlier builds of the programs."], "on r²SCAN+rVV10": ["Aligned by the mean electrostatic potential, HSE06's valence-band top lies 0.25 eV below r²SCAN+rVV10's, and its conduction-band bottom 0.19 eV above r²SCAN+rVV10's, whose gap is 1.15 eV with the supercell's settings. Unless it is said below, a deep level stays put while those edges move, so its depth changes by that edge's shift.", "With r²SCAN+rVV10, VASP also relaxed the states that are stable or nearly so in a larger supercell, of 114 atoms whose images lie 13.8 Å apart, and corrected them likewise. That changed their energies by 0.00 eV at 0. In that cell they and the perfect crystal were last relaxed with four k-points in place of one, which by itself changed their energies by up to 0.01 eV. The results include those changes, while the structures are the first cell's. Any other charge takes the change of the nearest one that was repeated. Counting from the valence-band top, the first cell alone gave no level in the gap.", "The defect is neutral at every Fermi level, with no level in the gap.", "At a charge of 0, it has 3 W at 2.52 Å, where S had 3 W at 2.41 Å.", "The chemical potentials rest on energies at 0 K in r²SCAN+rVV10, by our DFT code, of the elements, the host and any competing phases, each relaxed within its symmetry and searched for lower magnetic states in small cells. Those phases were picked from lists of known and predicted crystals by earlier calculations and learned potentials' estimates, so one may have been missed. Unmeasured cells that seem to be only the host with a little of the guest weren't counted.", "The formation energy depends only on the difference between the two chemical potentials, and other pairs may give the same."], "on HSE06": ["Our DFT code then relaxed the perfect cell and one of the defect's structures in HSE06, on the same lattice but without dispersion forces. The perfect cell's atoms moved by up to 0.01 Å, which gained 0.04 eV, and the defect's structures were given the same moves beforehand. The valence-band top and the gap of 1.59 eV are HSE06's by our DFT code for the crystal's own cell, whose atoms were relaxed likewise, but on a k-mesh and with its symmetry kept. That widened the gap by 0.01 eV.", "At each structure's end our DFT code searched for a lower electronic state, with the net spin free. The atoms were held in that search, so it can miss a state that is lower only once they have moved. For the states that count it found none more than 0.03 eV lower.", "With r²SCAN+rVV10, VASP also relaxed the states that are stable or nearly so in a larger supercell, of 114 atoms whose images lie 13.8 Å apart, and corrected them likewise. That changed their energies by 0.00 eV at 0. In that cell they and the perfect crystal were last relaxed with four k-points in place of one, which by itself changed their energies by up to 0.01 eV. HSE06 wasn't run in that cell, and its energies at those charges are given the same changes. Any other charge takes the change of the nearest one that was repeated.", "The defect is neutral at every Fermi level, with no level found in the gap. No positive state was found to be stable in the gap. No negative state was found to be stable in the gap.", "Counting from the valence-band top, the study from r²SCAN+rVV10's energies, in HSE06's gap of 1.58 eV on r²SCAN's structure, has no level in the gap.", "At a charge of 0, it has 3 W at 2.52 Å, where S had 3 W at 2.40 Å.", "The defect's own relaxation in HSE06 gained 0.00 eV at 0."], "on DD-RSH-CAM": ["Our DFT code then relaxed the perfect cell and one of the defect's structures in DD-RSH-CAM, on the same lattice but without dispersion forces. The perfect cell's atoms moved by up to 0.01 Å, which gained 0.03 eV, and the defect's structures were given the same moves beforehand. The valence-band top and the gap of 1.62 eV are DD-RSH-CAM's by our DFT code for the crystal's own cell, whose atoms were relaxed likewise, but on a k-mesh and with its symmetry kept. That widened the gap by 0.01 eV. DD-RSH-CAM's share of exact exchange falls from 100% at short range to 9% at long range, which is the inverse of the crystal's electronic permittivity, and is half way between at 0.3 Å. Where a band edge is made of d levels whose shell isn't full, DD-RSH-CAM's gap can be far too wide: by 1 to 3 eV in the monoxides from MnO to NiO (Liu et al., 2020, J. Phys.: Condens. Matter 32, 015502). In our tests it is 0.7 eV too wide in TiO₂, whose shell is empty, and in LiCoO₂, whose cobalt has no moment, it is 6.5 eV where HSE06 gives 4.2.", "At each structure's end our DFT code searched for a lower electronic state, with the net spin free. The atoms were held in that search, so it can miss a state that is lower only once they have moved. For the states that count it found none more than 0.03 eV lower.", "With r²SCAN+rVV10, VASP also relaxed the states that are stable or nearly so in a larger supercell, of 114 atoms whose images lie 13.8 Å apart, and corrected them likewise. That changed their energies by 0.00 eV at 0. In that cell they and the perfect crystal were last relaxed with four k-points in place of one, which by itself changed their energies by up to 0.01 eV. DD-RSH-CAM wasn't run in that cell, and its energies at those charges are given the same changes. Any other charge takes the change of the nearest one that was repeated.", "The defect is neutral at every Fermi level, with no level found in the gap. No positive state was found to be stable in the gap. No negative state was found to be stable in the gap.", "Counting from the valence-band top, the study from r²SCAN+rVV10's energies, in HSE06's gap of 1.6 eV, has no level in the gap.", "At a charge of 0, it has 3 W at 2.52 Å, where S had 3 W at 2.40 Å.", "The defect's own relaxation in DD-RSH-CAM gained 0.00 eV at 0."]}, "run_times": ["HSE06 single point, with a search for lower states, in our DFT code (54 atoms): 169 s on 8 vCPUs (AMD EPYC).", "HSE06 relaxation, with a search for lower states, in our DFT code, 2 runs (54 atoms): 97 to 315 s each on 8 vCPUs (AMD EPYC, Intel Xeon).", "HSE06 band edges of the host in our DFT code (6 atoms): 5 s on 16 vCPUs (AMD EPYC).", "HSE06 relaxation of the host's own cell in our DFT code (6 atoms): 15 s on 8 vCPUs (AMD EPYC).", "HSE06 band edges of the host in our DFT code (6 atoms): 19 s on 8 vCPUs (AMD EPYC).", "DD-RSH-CAM single point, with a search for lower states, in our DFT code (54 atoms): 373 s on 8 vCPUs (AMD EPYC).", "DD-RSH-CAM relaxation, with a search for lower states, in our DFT code, 2 runs (54 atoms): 121 to 434 s each on 8 vCPUs (AMD EPYC, Intel Xeon).", "DD-RSH-CAM band edges of the host in our DFT code (6 atoms): 8 s on 16 vCPUs (AMD EPYC).", "DD-RSH-CAM relaxation of the host's own cell in our DFT code (6 atoms): 13 s on 8 vCPUs (AMD EPYC).", "DD-RSH-CAM band edges of the host in our DFT code (6 atoms): 12 s on 8 vCPUs (AMD EPYC).", "HSE06 single point of a reference in our DFT code, 2 runs (3 to 32 atoms): 25 to 120 s each on 8 vCPUs (Intel Xeon).", "r²SCAN+rVV10 single point, with a search for lower states, in our DFT code, 2 runs (54 atoms): 56 to 58 s each on 8 vCPUs (Intel Xeon).", "r²SCAN+rVV10 single point of a reference in our DFT code, 2 runs (3 to 32 atoms): 3 to 9 s each on 8 vCPUs (AMD EPYC, Intel Xeon)."]}